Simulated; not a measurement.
{"formula": "Th2NBr3", "space_group": "C2/m", "property": "band gap", "method": {"name": "HSE06, without phonons or spin–orbit coupling, but for the values that name the coupling", "program": "dft", "known_error": "We have no test on such magnets, and in our tests on 44 magnetic insulators of 3d metals HSE06 missed the measured gap by 0.7 eV on average."}, "notes": ["HSE06's band edges were sought on its k-mesh, at points where the ground state's bands lie at or near their edges, and where its own levels pointed to a narrower gap. So a place that symmetry doesn't fix is usually taken from those bands, and is only rough.", "That is with the moments along c, and is only an estimate, since a magnet's band edges may be other states in the two methods.", "Coordinates of k are in the reciprocal axes of the conventional cell.", "The remaining notes are on the crystal's structure and ground state.", "r²SCAN+rVV10 can choose the wrong magnetic order, or give one to a crystal that really has none."], "values": {"band_gap_eV": 0.77, "gap_type": "indirect", "valence_top_at": "near k = (0.08, 0.44, 0.47)", "conduction_bottom_at": "near k = (1, 0.18, 0)", "least_direct_gap_eV": 0.85, "least_direct_gap_at": "near k = (1, 0.26, 0)", "band_gap_with_spin_orbit_eV": 0.74}, "structure": {"cell": {"a": 16.978, "b": 4.063, "c": 10.924, "beta": 119.65}, "sites": [["Th", "4i", 0.0855, 0, 0.448], ["Th", "4i", 0.3766, 0, 0.2338], ["N", "4i", 0.074, 0, 0.6533], ["Br", "4i", 0.164, 0, 0.0095], ["Br", "4i", 0.257, 0, 0.3722], ["Br", "4i", 0.4558, 0, 0.7954]], "relaxed_in": "r²SCAN+rVV10", "starting_structure": "a calculated one from the Alexandria database"}, "ground_state": {"method": "r²SCAN+rVV10", "program": "dft", "energy_above_hull_meV_per_atom": 62, "band_gap_eV": 0.57, "band_gap_with_spin_orbit_eV": 0.53, "magnetic_order": "antiferromagnetic"}, "notes_on_the_results": {"notes": ["The gap with spin–orbit coupling is HSE06's, less the 0.03 eV that the coupling takes from the gap in r²SCAN+rVV10 on this structure."]}, "run_times": {"this_property": ["HSE06 single point with band energies (12 atoms, 24 k-points, bands at 4 k-points, spin-polarised): 34 s on 16 vCPUs (AMD EPYC)."]}}